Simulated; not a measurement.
{"formula": "NaZnF3", "space_group": "Pnma", "property": "effective masses", "method": {"name": "r²SCAN without spin–orbit coupling or phonons, as the bare bands' conductivity masses, averaged over each edge's carriers at 300 K", "program": "The DFT code and BoltzTraP2 26.3.1", "known_error": "In our tests against HSE06 with spin–orbit coupling, r²SCAN's mean masses were 8% off for the electrons of 12 semiconductors and 13% off for the holes of nine, which were mostly too light."}, "notes": ["A carrier's mass is the harmonic mean over directions.", "The distance to the next band is the least at one k-point, among the states within 0.1 eV of the edge.", "The remaining notes are on the crystal's structure and ground state.", "The gap of a halide in r²SCAN is typically 25 to 35% too narrow, by our tests."], "structure": {"cell": {"a": 5.584, "b": 7.719, "c": 5.364}, "sites": [["Na", "4c", 0.0613, 0.25, 0.4821], ["Zn", "4a", 0, 0, 0], ["F", "4c", 0.4606, 0.25, 0.6087], ["F", "8d", 0.1997, 0.5568, 0.6954]], "relaxed_in": "r²SCAN", "starting_structure": "a measured one from the Crystallography Open Database"}, "values": {"electron_mass_mₑ": 0.5, "electron_masses_by_direction_mₑ": {"along a": 0.5, "along b": 0.5, "along c": 0.51}, "electron_density_of_states_mass_mₑ": 0.5, "effective_density_of_conduction_states_at_300_K_per_cm3": 8.9e+18, "conduction_bottom_at": "Γ", "distance_to_the_next_conduction_band_eV": 2.49, "hole_mass_mₑ": 1.9, "hole_masses_by_direction_mₑ": {"along a": 1.6, "along c": 1.8, "along b": 2.5}, "hole_density_of_states_mass_mₑ": 6.0, "effective_density_of_valence_states_at_300_K_per_cm3": 3.7e+20, "valence_top_at": "Γ", "distance_to_the_next_valence_band_eV": 0.0}, "ground_state": {"method": "r²SCAN", "program": "dft", "energy_above_hull_meV_per_atom": 0, "magnetic_order": "none"}, "run_times": {"this_property": ["r²SCAN single point with band energies, 5 runs (20 atoms, 36 k-points): from 5 s (bands at 54 k-points) to 15 s (bands at 320 k-points) on 16 vCPUs (AMD EPYC), summing to 54 s.", "r²SCAN single point with band energies, 2 runs (20 atoms, 36 k-points): 6 s (bands at 1 k-point) and 9 s (bands at 24 k-points) on 4 vCPUs (AMD EPYC).", "BoltzTraP2, band interpolation and Boltzmann transport (20 atoms, 5 bands, 572 irreducible k-points): 16 s on 4 vCPUs (Intel Xeon).", "Together these used 16 vCPU-minutes."]}}